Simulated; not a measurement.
{"formula": "Ba2Ga3Al4Ge", "space_group": "P-4m2", "property": "orbital make-up of the electronic states", "method": {"name": "r²SCAN, with Löwdin's projections of the states", "program": "our DFT code", "known_error": "In our tests on 61 crystals, our DFT code and VASP agreed within 0.05 eV on a centre and 1 point on a share nine times in ten, but another choice of orbitals often changes a share by 10 to 60% of itself, and typically moves a centre by 0.1 eV, or by 0.3 for an early metal's d and 0.7 for a metal's p."}, "notes": ["Our DFT code projects the states on free atoms' orbitals, made orthogonal by Löwdin's method, and our own script averages over energy, so counts and shares are approximate.", "A shell's centre is the mean energy of the middle 80% of its filled states, over all its element's atoms, and its marks are the means around their 10% and 90% points. Its count includes its share of the bonds, so a formally empty shell has one too.", "Energies are from the Fermi level, and states are counted down to −17 eV. A shell may have gaps between its marks, so its centre is a mean and needn't be a level. Weight in a distant band can pull a mark far out, and the centre too.", "Densities of states are of both spins, and are converged to about 5%, except beside narrow peaks and in dips. Those at the Fermi level are averaged over about 0.1 eV, so beside a steep edge they take in its tail.", "The rest of the states lies in shells that aren't named, such as most elements' outer s, or in no orbital, as between the atoms. Most metals' empty p shells aren't projected on, so their neighbours' counts and shares take in part of that weight.", "The empty d shell of Ba is projected on for the shares, and not for the counts.", "The d shell of Ba is wide enough to take in part of the neighbours' states, so its weight at the Fermi level can be too high.", "These states are calculated without spin–orbit coupling, which would split Ba 5p."], "values": {"filled_shells": {"Ba 5p": {"electrons_per_atom": 5.9, "centre_eV": -13.76, "lower_mark_eV": -13.9, "upper_mark_eV": -12.4}, "Ga 4s": {"electrons_per_atom": 1.1, "centre_eV": -6.58, "lower_mark_eV": -8.9, "upper_mark_eV": -2.7}, "Ga 4p": {"electrons_per_atom": 2.5, "centre_eV": -2.84, "lower_mark_eV": -7.4, "upper_mark_eV": -0.7}, "Al 3p": {"electrons_per_atom": 2.1, "centre_eV": -3.56, "lower_mark_eV": -9.2, "upper_mark_eV": -0.9}, "Ge 4s": {"electrons_per_atom": 1.4, "centre_eV": -8.42, "lower_mark_eV": -10.4, "upper_mark_eV": -2.6}, "Ge 4p": {"electrons_per_atom": 3.0, "centre_eV": -3.25, "lower_mark_eV": -7.1, "upper_mark_eV": -1.0}}, "states_at_the_fermi_level_per_eV_per_atom": 0.22, "mean_states_per_eV_per_atom_in_ranges_from_the_fermi_level": {"−1.5 to 0 eV": 0.35, "−0.3 to 0 eV": 0.24, "0 to 0.3 eV": 0.19, "0 to 1.5 eV": 0.39}, "shares_at_the_fermi_level_percent": {"Ga 4p": 30, "Al 3p": 25, "Ba 5d": 16, "Ge 4p": 10, "Ga 4s": 4, "Ge 4s": 3, "the rest": 12}, "states_at_the_fermi_level_per_eV_per_atom_of_its_element": {"Ba 5d": 0.17, "Ga 4s": 0.029, "Ga 4p": 0.22, "Al 3p": 0.14, "Ge 4s": 0.066, "Ge 4p": 0.22}}, "structure": {"cell": {"a": 4.598, "c": 10.766}, "sites": [["Ba", "2g", 0, 0.5, 0.2469], ["Ga", "1a", 0, 0, 0], ["Ga", "2g", 0, 0.5, 0.6311], ["Al", "1c", 0.5, 0.5, 0.5], ["Al", "1d", 0, 0, 0.5], ["Al", "2g", 0, 0.5, 0.8763], ["Ge", "1b", 0.5, 0.5, 0]], "relaxed_in": "r²SCAN", "starting_structure": "a calculated one from the Alexandria database"}, "ground_state": {"method": "r²SCAN", "program": "our DFT code", "energy_above_hull_meV_per_atom": 38, "magnetic_order": "none"}, "notes_on_the_results": {"notes": ["Within 1.5 eV of the Fermi level the density of states, per eV and atom and averaged over about 0.1 eV, is highest (0.59) at +1.35 eV. Within 1.5 eV of the Fermi level it is lowest (0.19) at +0.15 eV."]}, "run_times": {"this_property": ["Our DFT code, r²SCAN single point with density of states, 2 runs (10 atoms, 256 k-points, 1,176-point k-mesh for the density of states): 29 to 30 s each on 16 vCPUs (AMD EPYC).", "Of these, the runs added for the analysis of the shells (methods run: r²SCAN) used 8.0 vCPU-minutes.", "Of these, the runs added for the analysis of the Fermi level (methods run: r²SCAN) used 7.7 vCPU-minutes.", "A calculation may also rest on runs that weren't added for it."]}}